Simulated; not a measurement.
{"formula": "TaMo2B2", "space_group": "P4/mbm", "property": "surface energy and work function", "of": {"face": "(1 0 0)", "termination": "Mo, with B at 0.39 Å beneath it as cut"}, "method": {"name": "r²SCAN on a slab", "program": "dft", "known_error": "In our r²SCAN tests, work functions were 0.2 eV too low on average and up to 0.7 (37 faces of 16 crystals), and five elements' mean surface energies within 21% of measurement; compounds' are untested."}, "notes": ["The surface stress is rough: in our test on one face of a metal, it went from 0.8 to 1.9 N/m with the mesh and the thickness.", "The cut breaks 20.7 Mo–B (2.44 Å), 20.7 Mo–Mo (3.18 Å), 20.7 Ta–Mo (2.75 Å) and 10.3 Ta–B (2.47 Å) bonds per nm², for the two new faces together.", "The slab is bare and stoichiometric. A learned potential (PET-OMat) chose its cut and starting positions, from which r²SCAN relaxed it. A reconstruction may have been missed, and no other thickness was tried.", "The values leave out spin–orbit coupling."], "structure": {"cell": {"a": 6.093, "c": 3.172}, "sites": [["Ta", "2a", 0, 0, 0], ["Mo", "4h", 0.1741, 0.6741, 0.5], ["B", "4g", 0.3894, 0.8894, 0]], "relaxed_in": "r²SCAN", "starting_structure": "a calculated one from the Materials Project", "slab": {"atoms": 30, "thickness_A": 18.3, "surface_cell": {"a": 3.17, "b": 6.09, "gamma": 90.0}}}, "values": {"surface_energy_J_per_m2": 3.06, "work_function_eV": 4.43, "tensile_surface_stress_averaged_over_directions_N_per_m": 3.1, "outer_atoms_move_out_from_slab_middle_A": {"Mo": -0.24}}, "ground_state": {"method": "r²SCAN", "program": "dft", "energy_above_hull_meV_per_atom": 97, "magnetic_order": "none"}, "run_times": {"this_property": ["The learned potential PET-OMat, first guess at the structure, which DFT may not use (10 atoms): 7 s on 4 vCPUs (AMD EPYC).", "The learned potential PET-OMat, screening and relaxations of candidate slabs, 3 runs (at most 112 atoms): from 52 s (1 face) to 2.1 min (11 faces) on 16 vCPUs, summing to 4.0 min.", "r²SCAN relaxation in a fixed cell, 3 runs (cell with vacuum, 6 steps): from 40 s (30 atoms, 72 k-points) to 48 s (50 atoms, 30 k-points) on 16 vCPUs (AMD EPYC), summing to 2.2 min.", "r²SCAN single point, 6 runs: from 14 s (10 atoms, 1,782 k-points) to 44 s (50 atoms, 63 k-points, cell with vacuum) on 16 vCPUs (AMD EPYC), summing to 2.8 min.", "Together these used 2.4 vCPU-hours.", "These runs were for 3 cuts of its faces together."]}}